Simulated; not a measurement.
{"series": "Responses to fields and strains: ZrO2 with 4 Sc on cation sites and 2 anion vacancies, in a cell of 32 formula units, as a (111) film", "what_changes": "the strain", "about": "These values are gathered from the members' own records, and the series may have further members that aren't given here. A pair of members is compared in the methods that have both. The methods disagree on it if two put it in opposite orders, each by more than any stated margin, and it's otherwise too close to tell if one is within that margin. Signs are counted likewise. A percentage is null where the mean size is within the margin. Agreement between methods doesn't show that they're right.", "quantities": [{"quantity": "the tetragonal phase's static permittivity normal to the film, with its fourfold axis at about 55° to the film's normal", "methods_and_checks": ["DFT, for one domain at 0 K, from structures that the learned potential PET-MAD proposed. Each functional has its own relaxations. Against measurements, the static permittivity of stress-free cells in r²SCAN+rVV10 had errors of −31 to +145% (8 values) in HfO2 and its alloys and −11 to +27% (6 values) in ZrO2 and its alloys."], "members": [{"member": "-2%", "r²SCAN+rVV10": 36.1, "r²SCAN": 38.6, "PBEsol": 39.2, "LDA": 33.4}, {"member": "0%", "r²SCAN+rVV10": 37.6, "r²SCAN": 40.3, "PBEsol": 39.2, "LDA": 33.9}, {"member": "2%", "note": "In every method the tetragonal cell has distorted with the cell's own period, and only 29 to 67% of the Hf and Zr that could have eight bonds keep them. That can halve its permittivity.", "r²SCAN+rVV10": 25.5, "r²SCAN": 25.8, "PBEsol": 26.6, "LDA": 25.8}], "agreement": {"margin": 0.3, "all methods": {"on_each_member's_sign": {"agree": 3, "disagree": 0}, "on_each_pair's_order": {"agree": 2, "disagree": 0, "too_close_to_tell": 1}}, "r²SCAN against r²SCAN+rVV10": {"on_each_member's_sign": {"agree": 3, "disagree": 0}, "on_each_pair's_order": {"agree": 3, "disagree": 0}, "mean_difference": 1.83, "mean_absolute_difference_as_percent_of_the_mean_size": 5.5, "mean_absolute_difference_in_changes_between_members_as_percent_of_their_mean_size": 19.8}, "PBEsol against r²SCAN+rVV10": {"on_each_member's_sign": {"agree": 3, "disagree": 0}, "on_each_pair's_order": {"agree": 2, "disagree": 0, "too_close_to_tell": 1}, "mean_difference": 1.93, "mean_absolute_difference_as_percent_of_the_mean_size": 5.8, "mean_absolute_difference_in_changes_between_members_as_percent_of_their_mean_size": 16.5}, "LDA against r²SCAN+rVV10": {"on_each_member's_sign": {"agree": 3, "disagree": 0}, "on_each_pair's_order": {"agree": 3, "disagree": 0}, "mean_difference": -2.03, "mean_absolute_difference_as_percent_of_the_mean_size": 6.8, "mean_absolute_difference_in_changes_between_members_as_percent_of_their_mean_size": 33.1}}}]}